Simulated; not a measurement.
{"formula": "Ca6GaSb2", "space_group": "P-62m", "property": "Bader charges", "method": {"name": "r²SCAN+rVV10, with Bader's analysis of the density", "program": "our DFT code", "known_error": "In our tests on over 100 crystals, our DFT code's and VASP's mean charges of an element differed by 0.01 e in the median, and by about 0.3 e at most, in perchlorates, where our DFT code's match a calculation with all the electrons."}, "notes": ["Sites are numbered by element in the order of the structure's list, and are given only where an element's atoms differ by 0.05 e or more.", "A Bader charge is not an oxidation state: in a salt it's usually smaller, and in an alloy it also counts how the atoms share the space.", "Our own script averages the atoms' charges, and gives any maximum of the density on a bond between two like atoms of a non-metal or metalloid to those atoms.", "Electrons between the atoms, as in an electride, count as an atom's unless the density has a maximum there.", "The values leave out spin–orbit coupling."], "caution": "The crystal's structure or ground state is in some doubt; see the notes after the results.", "values": {"mean_charges_e": {"Ca": 1.28, "Ga": -3.05, "Sb": -2.31}, "charges_of_unlike_sites_e": {"Ca1": 1.31, "Ca2": 1.24}, "mean_basin_volumes_Å3": {"Ca": 17.2, "Ga": 57.8, "Sb": 56.5}}, "structure": {"cell": {"a": 8.19, "c": 4.722}, "sites": [["Ca", "3f", 0.4077, 0, 0], ["Ca", "3g", 0.7527, 0, 0.5], ["Ga", "1a", 0, 0, 0], ["Sb", "2d", "1/3", "2/3", 0.5]], "relaxed_in": "r²SCAN+rVV10", "starting_structure": "a calculated one from the Alexandria database"}, "ground_state": {"method": "r²SCAN+rVV10", "program": "our DFT code", "energy_above_hull_meV_per_atom": 22, "magnetic_order": "ferromagnetic", "kind_of_order_is_decided_in_this_method": false}, "notes_on_the_results": {"notes": ["The remaining notes are on the crystal's structure and ground state.", "DFT often gives a metal weak moments that the real one lacks, so this one's may not be real."]}, "run_times": {"this_property": ["Our DFT code, r²SCAN+rVV10 single point with Bader charges (9 atoms, 396 k-points, spin-polarised): 41 s on 16 vCPUs (AMD EPYC)."]}}